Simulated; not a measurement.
{"formula": "Ba4TeSe2S", "space_group": "Imma", "property": "Bader charges", "method": {"name": "r²SCAN+rVV10, with Bader's analysis of the density", "program": "our DFT code", "known_error": "In our tests on over 100 crystals, our DFT code's and VASP's mean charges of an element differed by 0.01 e in the median, and by about 0.3 e at most, in perchlorates, where our DFT code's match a calculation with all the electrons."}, "notes": ["A Bader charge is not an oxidation state: in a salt it's usually smaller, and in an alloy it also counts how the atoms share the space.", "Our own script averages the atoms' charges, and gives any maximum of the density on a bond between two like atoms of a non-metal or metalloid to those atoms.", "The values leave out spin–orbit coupling.", "The remaining notes are on the crystal's structure and ground state.", "The gap in r²SCAN+rVV10 is typically 20 to 30% too narrow, by our tests.", "With spin–orbit coupling a gap in r²SCAN+rVV10 is usually too narrow, so it needn't be nearer the real one than the gap without."], "structure": {"cell": {"a": 9.42, "b": 9.427, "c": 13.33}, "sites": [["Ba", "8h", 0, 0.01, 0.747], ["Ba", "8i", 0.2448, 0.25, 0.5047], ["Te", "4c", 0.25, 0.25, 0.25], ["Se", "4a", 0, 0, 0], ["Se", "4d", 0.25, 0.25, 0.75], ["S", "4b", 0, 0, 0.5]], "relaxed_in": "r²SCAN+rVV10", "starting_structure": "a calculated one from the Alexandria database"}, "values": {"mean_charges_e": {"Ba": 1.44, "Te": -1.38, "Se": -1.44, "S": -1.49}, "mean_basin_volumes_Å3": {"Ba": 28.8, "Te": 51.5, "Se": 44.1, "S": 41.1}}, "ground_state": {"method": "r²SCAN+rVV10", "program": "our DFT code", "energy_above_hull_meV_per_atom": 32, "magnetic_order": "none"}, "run_times": {"this_property": ["Our DFT code, r²SCAN+rVV10 single point with Bader charges (16 atoms, 72 k-points): 18 s on 16 vCPUs (AMD EPYC)."]}}